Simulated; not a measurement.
{"formula": "CrF3", "space_group": "Fd-3m", "property": "band gap", "method": {"name": "HSE06, without phonons or spin–orbit coupling", "program": "dft", "known_error": "In our tests on 44 magnetic insulators of 3d metals, HSE06 missed the measured gap, mostly an edge of absorption, by 0.7 eV on average, and was usually too wide."}, "notes": ["Whether the gap is direct is judged in the zone of the magnetic cell, which is twice as large as the crystal's primitive cell and folds its bands.", "Excitations within a partly filled d shell can absorb light far below this gap.", "The remaining notes are on the crystal's structure and ground state.", "r²SCAN+U can choose the wrong magnetic order, or give one to a crystal that really has none."], "caution": "The crystal's structure or ground state is in some doubt; see the notes after the results.", "structure": {"origin_choice": 2, "cell": {"a": 10.174}, "sites": [["Cr", "16c", 0, 0, 0], ["F", "48f", 0.3131, 0.125, 0.125]], "relaxed_in": "r²SCAN+U (U = 1 eV on Cr)", "starting_structure": "a calculated one from the Open Quantum Materials Database"}, "values": {"band_gap_eV": 5.23, "gap_type": "direct", "least_direct_gap_eV": 5.23, "sizes_of_the_largest_moments_within_atomic_spheres_μB": {"Cr": 2.43}}, "measured": ["Measured on CrF3 (rhombohedral VF3 type, R-3c): ordered moment 3 μB (for Cr, neutron diffraction)."], "ground_state": {"method": "r²SCAN+U", "program": "dft", "energy_above_hull_meV_per_atom": 19, "band_gap_eV": 3.45, "magnetic_order": "antiferromagnetic"}, "notes_on_the_results": {"notes": ["The remaining notes are on the crystal's structure and ground state.", "The crystal lies 19 meV per atom above another structure of this formula, a measured one (COD 2102652) in space group R-3c.", "In rougher runs, whose k-points may differ, another magnetic order lies only 1.4 meV per Cr above the one that is given, and has a gap in r²SCAN+U that is about 0.5 eV narrower.", "In its magnetic order, a distortion shifts atoms by up to 0.02 Å, which is averaged out in the structure that is given."]}, "run_times": {"this_property": ["HSE06 single point with band energies (32 atoms, 18 k-points, bands at 5 k-points, spin-polarised): 82 s on 16 vCPUs (AMD EPYC)."]}}